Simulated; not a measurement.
{"formula": "TlSmMo2O8", "space_group": "Pbcn", "property": "relaxed structure and formation energy", "method": {"name": "r²SCAN", "program": "our DFT code", "known_error": "On compounds of trivalent lanthanides with 4f in the core in our tests, it missed measured volumes by 1.5% and five formation enthalpies by 0.1 eV per atom on average. Its competing phases and elements may have used any of our builds. Put on one zero, their energies agreed within 0.13 meV per atom in nine of ten, but about one magnetic run in fifty ended in another state."}, "notes": ["A learned potential took the relaxation's first steps, and DFT finished it. No distortion of lower symmetry was looked for, except any that an order of spins or orbitals brings, so the crystal may be unstable against one.", "The values with spin–orbit coupling rest on a further run, with no atom moved. All the others leave it out. In our tests on six compounds, our DFT code and VASP differed by 0.01 eV per atom on average in the coupling's effect on the formation energy.", "The hull is built from a list of measured and predicted phases of these elements, in the same method. Most of those were relaxed by a learned potential and then loosely by DFT, which in a few left the potential's cell as it was.", "A label such as O1 counts that element's sites, in the structure's order.", "Sm is calculated as trivalent, with its 4f electrons held in the core, so their moment and levels are left out. Its PAW file is pslibrary's, regenerated with an added f projector that was set by agreement with VASP.", "Holding 4f in the core leaves false steps in formation energy from one lanthanide to the next. In our tests against measurement, and relative to La₂O₃, the sesquioxides in plain r²SCAN are bound too weakly by 0.4 eV for each Pr, 0.25 for Nd and 0.1 for Sm, and too strongly by up to 0.1 for Tb to Er and 0.2 for Tm. Gd's and Lu's, with 4f in the valence, are 0.15 and 0.2 too weak on that scale. The steps are smaller in alloys. The energy above the hull mostly cancels these steps. A frozen 4f shell overstates the lanthanides' contraction. In our r²SCAN tests against measured cells, insulators' volumes were typically 2% too large with Pr or Nd and 1 to 2% too small with Dy to Tm, against 0.5% too large with Y, La or Lu. Sm's empty 4f level may really lie below the conduction band, and narrow the gap.", "The gap in r²SCAN is usually too narrow, unless a real 4f level lies inside it.", "Its values with spin–orbit coupling are our DFT code's without it, plus the changes that VASP finds in r²SCAN, since our DFT code can't add it with our PAW files that hold 4f electrons in the core."], "structure": {"cell": {"a": 5.136, "b": 18.808, "c": 8.124}, "sites": [["Tl", "4c", 0, 0.2298, 0.25], ["Sm", "4c", 0, 0.9935, 0.25], ["Mo", "8d", 0.0188, 0.3992, 0.5168], ["O", "8d", 0.1069, 0.3141, 0.9758], ["O", "8d", 0.2231, 0.4013, 0.3424], ["O", "8d", 0.2371, 0.4085, 0.6872], ["O", "8d", 0.2476, 0.4638, 0.0027]], "relaxed_in": "r²SCAN", "before_relaxation": {"source": "a calculated one from the Materials Project", "space_group": "Pbcn", "cell": {"a": 5.119, "b": 18.669, "c": 8.098}, "sites": [["Tl", "4c", 0, 0.2304, 0.25], ["Sm", "4c", 0, 0.9934, 0.25], ["Mo", "8d", 0.0186, 0.3989, 0.5168], ["O", "8d", 0.1087, 0.3134, 0.9756], ["O", "8d", 0.223, 0.4007, 0.3418], ["O", "8d", 0.2375, 0.408, 0.6877], ["O", "8d", 0.2475, 0.4642, 0.0028]]}}, "values": {"formation_energy_eV_per_atom": -2.442, "energy_above_hull_meV_per_atom": 0, "band_gap_eV": 3.55, "gap_is_direct": false, "least_direct_gap_eV": 3.66, "density_g_per_cm3": 5.71, "volume_Å3_per_atom": 16.35, "magnetic_order_without_4f_moments": "none", "formation_energy_with_spin_orbit_eV_per_atom": -2.425, "band_gap_with_spin_orbit_eV": 3.53, "least_direct_gap_with_spin_orbit_eV": 3.64, "dimensions_of_bonding": 3, "is_polar": false, "nearest_neighbours_Å": {"Mo–O": 1.73, "Sm–O": 2.34, "Tl–O": 2.79}, "neighbours": {"Tl": "6 O (2 at 2.79, 2 at 2.85 and 2 at 2.97 Å) [2 more O at 3.50 Å]", "Sm": "8 O at 2.34 to 2.56 Å [SmO₈ square antiprism]", "Mo": "4 O at 1.73 to 1.84 Å [MoO₄ tetrahedron, angles 104 to 118°]", "O1": "1 Mo at 1.73 Å and 2 Tl at 2.79 and 2.85 Å", "O2": "1 Mo at 1.76 Å and 1 Sm at 2.36 Å", "O3": "1 Mo at 1.79 Å, 1 Sm at 2.34 Å and 1 Tl at 2.97 Å", "O4": "1 Mo at 1.84 Å and 2 Sm at 2.46 and 2.56 Å"}, "shortest_distances_of_other_pairs_Å": {"Sm–Mo": 3.71, "Mo–Mo": 3.79, "Tl–Mo": 3.85}, "lowest_mixture_of_other_formulas": [{"formula": "Sm2Mo3O12", "space_group": "C2/c", "share_of_atoms": 0.708, "formation_energy_eV_per_atom": -2.724, "structure_is_from": "the Materials Project"}, {"formula": "Tl2MoO4", "space_group": "C2", "share_of_atoms": 0.292, "formation_energy_eV_per_atom": -1.676, "structure_is_from": "the Materials Project"}], "energy_above_that_mixture_meV_per_atom": -24}, "notes_on_the_results": {"notes": ["Through its 6 O, Tl shares an edge with 1 Sm, and corners with 4 Tl (Tl–O–Tl 119°) and 6 Mo. Through its 8 O, Sm shares edges with 1 Tl and 2 Sm, and corners with 8 Mo. Through its 4 O, Mo shares corners with 3 Tl and 4 Sm.", "The formation energy is relative to hcp Tl, rhombohedral Sm, bcc Mo and O₂ molecules.", "Another structure of this formula, one from the Materials Project in space group P4/nnc, lies 3 meV per atom above the crystal, which counts as a tie, and its volume is about 5% smaller.", "The relaxed crystal is itself among the listed phases, one from the Materials Project, and the Materials Project or the COD lists a sample in its space group.", "No moments survive from a start with parallel spins.", "The band gap is indirect, from a point near k = (0.38, 0.08, 0) to Γ. The least direct gap lies at Γ. Here k is in the reciprocal axes of the conventional cell.", "In VASP's r²SCAN, the gap with spin–orbit coupling is 3.53 eV, against 3.55 eV without it."]}, "run_times": {"relaxation_and_ground_state": ["The learned potential PET-OMat, first guess at the structure, which DFT may not use (48 atoms): 12 s on 4 vCPUs (AMD EPYC).", "Our DFT code, r²SCAN single point (48 atoms, 12 k-points, spin-polarised): 15 s on 16 vCPUs (AMD EPYC).", "Our DFT code, r²SCAN relaxation, 2 runs (48 atoms): 19 s (12 k-points, 8 steps) and 25 s (48 k-points, 2 steps) on 16 vCPUs (AMD EPYC).", "Our DFT code, r²SCAN single point with band energies, 2 runs (48 atoms, 12 k-points): 18 s (bands at 19 k-points) and 26 s (bands at 37 k-points) on 16 vCPUs (AMD EPYC)."]}}